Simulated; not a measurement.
{"formula": "GaF3", "space_group": "Pm-3m", "property": "relaxed structure and formation energy", "method": {"name": "r²SCAN", "program": "dft", "known_error": "On oxides and halides in our tests, it missed measured formation enthalpies by 0.07 eV per atom and volumes by 1% on average. Its competing phases and elements may have used any of our builds. Put on one zero, their energies agreed within 0.13 meV per atom in nine of ten, but about one magnetic run in fifty ended in another state."}, "notes": ["A learned potential took the relaxation's first steps, and DFT finished it. No distortion of lower symmetry was looked for, except any that an order of spins or orbitals brings, so the crystal may be unstable against one.", "The hull is built from a list of measured and predicted phases of these elements, in the same method. Most of those were relaxed by a learned potential and then loosely by DFT, which in a few left the potential's cell as it was.", "The formation energy is relative to α-Ga and F₂ molecules.", "The gap of a halide in r²SCAN is typically 25 to 35% too narrow, by our tests."], "structure": {"cell": {"a": 3.761}, "sites": [["Ga", "1a", 0, 0, 0], ["F", "3d", 0.5, 0, 0]], "relaxed_in": "r²SCAN", "before_relaxation": {"source": "a calculated one from the Alexandria database", "space_group": "Pm-3m", "cell": {"a": 3.817}, "sites": [["Ga", "1a", 0, 0, 0], ["F", "3d", 0.5, 0, 0]]}}, "values": {"formation_energy_eV_per_atom": -2.874, "energy_above_hull_meV_per_atom": 29, "cohesive_energy_eV_per_atom": 4.24, "band_gap_eV": 5.58, "gap_is_direct": false, "least_direct_gap_eV": 6.34, "density_g_per_cm3": 3.96, "volume_Å3_per_atom": 13.29, "magnetic_order": "none", "dimensions_of_bonding": 3, "is_polar": false, "nearest_neighbours_Å": {"Ga–F": 1.88}, "neighbours": {"Ga": "6 F at 1.88 Å [GaF₆ octahedron]", "F": "2 Ga at 1.88 Å (180° apart)"}, "shortest_distances_of_other_pairs_Å": {"Ga–Ga": 3.76}, "lowest_mixture_of_other_formulas": [{"formula": "GaF2", "space_group": "C2/c", "share_of_atoms": 0.75, "formation_energy_eV_per_atom": -2.484, "structure_is_from": "Alexandria"}, {"formula": "F2", "space_group": "C2/c", "share_of_atoms": 0.25, "formation_energy_eV_per_atom": -0.048, "structure_is_from": "the Materials Project"}], "energy_above_that_mixture_meV_per_atom": -998}, "measured": ["Measured on GaF3 (R-3c): band gap 9.8 eV.", "Measured on GaF3 (rhombohedral, R-3c): band gap 9.6 eV.", "Measured on GaF3 (R-3c): cohesive energy 4.35 eV per atom (heats of formation).", "Measured on GaF3 (rhombohedral, R-3c): density 4.47 g/cm³.", "Measured on GaF3 (R-3c): formation enthalpy -1175 kJ/mol.", "Measured on GaF3 (R-3c): formation enthalpy -1163 kJ/mol (298 K).", "Measured on GaF3 (hexagonal, R-3c): formation enthalpy -1163 kJ/mol, or -3.0134 eV/atom.", "Measured on GaF3 (R-3c): volume 11.77 Å³/atom (293 K, diffraction)."], "notes_on_the_results": {"notes": ["Through its 6 F, Ga shares corners with 6 Ga (Ga–F–Ga 180°).", "The crystal lies 29 meV per atom above another structure of this formula, a measured one (COD 8100893) in space group R-3c. That structure has a formation energy of −2.903 eV per atom and 11.5 Å³ per atom, and is listed with 8 atoms in its primitive cell. On its own mesh of k-points, that structure's gap is 6.2 eV in r²SCAN.", "No moments survive from a start with parallel spins.", "The band gap is indirect, from R to Γ. The least direct gap lies at Γ."]}, "run_times": {"relaxation_and_ground_state": ["The learned potential PET-MAD, first guess at the structure, which DFT may not use (4 atoms): 11 s on 4 vCPUs (Intel Xeon).", "r²SCAN single point, 2 runs (4 atoms): 3 s (256 k-points, spin-polarised) and 4 s (686 k-points) on 4 vCPUs (AMD EPYC).", "r²SCAN relaxation (4 atoms, 256 k-points, 5 steps): 6 s on 4 vCPUs (AMD EPYC).", "r²SCAN single point with band energies, 2 runs (4 atoms, 256 k-points): 4 s (bands at 16 k-points) and 5 s (bands at 72 k-points) on 4 vCPUs (AMD EPYC).", "Together these used 2.2 vCPU-minutes."]}}